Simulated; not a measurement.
{"series": "On fluorides and fluorinated surfaces, a metal atom takes as many SCH₃ as its valence", "what_changes": "the surface", "about": "These values are gathered from the members' own records, and the series may have further members that aren't given here. A pair of members is compared in the methods that have both. The methods disagree on it if two put it in opposite orders, each by more than any stated margin, and it's otherwise too close to tell if one is within that margin. Signs are counted likewise. A percentage is null where the mean size is within the margin. Agreement between methods doesn't show that they're right.", "quantities": [{"quantity": "the energy to take up the last ligand from its acid, in eV", "methods_and_checks": ["A model of a step in thermal atomic layer etching. Materials and reagents are varied systematically, so this pair needn't be a known or workable etch. Each value is the energy of its equation's right side less the left, so a large positive one is a very unfavourable step. What isn't in square brackets is a gas. Each gas is the one written molecule, though some would condense or form dimers, as those of Al and Ga do strongly. Plane-wave PAW DFT, with no zero-point terms. Learned potentials proposed the structures, r²SCAN+rVV10 converged them, and any other method is a single point on those. RPBE has no dispersion term, so can put a state that dispersion binds, as it does a large adsorbed molecule, far too high. This sort missed our check against the temperatures at which chlorosilanes and TiCl₄ begin to etch fluoride powders, which tests only an order. Over 17 cases, the energy of an atom's whole removal from one flat face in r²SCAN+rVV10 put 28 of 38 like pairs (74%) in the measured order, where the mark was 75% and chance gives 50%. Those cases rest on seven slabs, and no other ligand or sort of surface was tested. With two or more ligands on the atom, one search alone can miss a far lower form. "], "members": [{"member": "GaF₃(01-12) at its fivefold site", "note": "[Ga with 2 SCH₃] + CH₃SH → [Ga with 3 SCH₃] + HF. With 3 SCH₃, the Ga atom has moved 4.2 Å from its site, and is already partly removed. By a learned potential, the surface with 3 SCH₃ on its Ga atom and 3 F fewer is metastable by about 1.6 eV.", "r²SCAN+rVV10": 0.84, "HSE06-D3(BJ)": 0.52, "rev-vdW-DF2": 0.4, "RPBE": 0.34, "ωB97M-V": 0.79}, {"member": "HfF₄(100)", "note": "[Hf with 3 SCH₃] + CH₃SH → [Hf with 4 SCH₃] + HF. By a learned potential, the surface with 4 SCH₃ on its Hf atom and 4 F fewer is metastable by about 0.7 eV.", "r²SCAN+rVV10": 1.14, "HSE06-D3(BJ)": 0.95, "rev-vdW-DF2": 1.06, "RPBE": 1.75, "ωB97M-V": 1.17}, {"member": "InF₃(01-12)", "note": "[In with 2 SCH₃] + CH₃SH → [In with 3 SCH₃] + HF. With 3 SCH₃, a ligand is mainly bonded to a neighbouring In atom. By a learned potential, the surface with 3 SCH₃ on its In atom and 3 F fewer is metastable by about 0.6 eV.", "r²SCAN+rVV10": 0.44, "HSE06-D3(BJ)": 0.23, "rev-vdW-DF2": 0.31, "RPBE": 0.74, "ωB97M-V": 0.44}, {"member": "LaF₃(0001)", "note": "[La with 2 SCH₃] + CH₃SH → [La with 3 SCH₃] + HF.", "r²SCAN+rVV10": 0.78, "HSE06-D3(BJ)": 0.54, "rev-vdW-DF2": 0.79, "RPBE": 1.25, "ωB97M-V": 0.73}, {"member": "LiF(100)", "note": "[surface] + CH₃SH → [Li with 1 SCH₃] + HF.", "r²SCAN+rVV10": 1.55, "HSE06-D3(BJ)": 1.22, "rev-vdW-DF2": 1.58, "RPBE": 1.77, "ωB97M-V": 1.51}, {"member": "MgF₂(110)", "note": "[Mg with 1 SCH₃] + CH₃SH → [Mg with 2 SCH₃] + HF. By a learned potential, the surface with 2 SCH₃ on its Mg atom and 2 F fewer is metastable by about 0.2 eV.", "r²SCAN+rVV10": 1.47, "HSE06-D3(BJ)": 1.19, "rev-vdW-DF2": 1.53, "RPBE": 1.98, "ωB97M-V": 1.44}, {"member": "ScF₃(100) at its fivefold site", "note": "[Sc with 2 SCH₃] + CH₃SH → [Sc with 3 SCH₃] + HF. By a learned potential, the surface with 3 SCH₃ on its Sc atom and 3 F fewer is metastable by about 0.3 eV. Its own record lists a doubt.", "r²SCAN+rVV10": 1.15, "HSE06-D3(BJ)": 1.08, "rev-vdW-DF2": 1.22, "RPBE": 1.81, "ωB97M-V": 1.17}, {"member": "SnF₄(001)", "note": "[Sn with 3 SCH₃] + CH₃SH → [Sn with 4 SCH₃] + HF. With 4 SCH₃, the Sn atom has moved 2.9 Å from its site, and is already partly removed. By a learned potential, the surface with 3 SCH₃ on its Sn atom and 3 F fewer is metastable by about 1.2 eV.", "r²SCAN+rVV10": 0.05, "HSE06-D3(BJ)": -0.23, "rev-vdW-DF2": -0.25, "RPBE": -0.33, "ωB97M-V": -0.02}, {"member": "fluorinated monoclinic HfO₂(-111), with 18.3 F per nm²", "note": "[Hf with 3 SCH₃] + CH₃SH → [Hf with 4 SCH₃] + HF. It starts from a rebuilt surface, 1.19 eV below the prepared one in r²SCAN+rVV10, in which the Hf atom has already come out onto the surface, 6.3 Å from its site, and has 6 F as neighbours. An O and an F have also traded sites 8 Å from that atom, which gives 0.2 eV of that gain. With 3 SCH₃, 1 of the surface's own O has changed site. That state's energy includes this, on which the methods can differ much. With 3 SCH₃, the Hf atom has moved 6.3 Å from its place in the rebuilt surface. With 4 SCH₃, 1 of the surface's own O has changed site. That state's energy includes this, on which the methods can differ much. With 4 SCH₃, the Hf atom has moved 6.4 Å from its place in the rebuilt surface. The whole face can rebuild to a lower form. Its own record lists a doubt.", "r²SCAN+rVV10": 0.87, "HSE06-D3(BJ)": 0.68, "rev-vdW-DF2": 0.76, "ωB97M-V": 0.94}, {"member": "fluorinated monoclinic ZrO₂(-111), with 18.0 F per nm²", "note": "[Zr with 3 SCH₃] + CH₃SH → [Zr with 4 SCH₃] + HF. It starts from a rebuilt surface, 0.85 eV below the prepared one in r²SCAN+rVV10, in which the Zr atom has already come out onto the surface, 6.4 Å from its site, and has 6 F as neighbours. An O and an F have also traded sites 8 Å from that atom, which gives 0.2 eV of that gain. With 3 SCH₃, 1 of the surface's own O has changed site. That state's energy includes this, on which the methods can differ much. With 3 SCH₃, the Zr atom has moved 6.5 Å from its place in the rebuilt surface. With 4 SCH₃, 1 of the surface's own O has changed site. That state's energy includes this, on which the methods can differ much. With 4 SCH₃, the Zr atom has moved 6.5 Å from its place in the rebuilt surface. By a learned potential, the surface with 4 SCH₃ on its Zr atom and 4 F fewer is metastable by about 0.2 eV. The whole face can rebuild to a lower form. Its own record lists a doubt.", "r²SCAN+rVV10": 0.76, "HSE06-D3(BJ)": 0.59, "rev-vdW-DF2": 0.74, "RPBE": 1.06, "ωB97M-V": 0.8}, {"member": "fluorinated rutile SnO₂(110), with 9.3 F per nm²", "note": "[Sn with 3 SCH₃] + CH₃SH → [Sn with 4 SCH₃] + HF. With 3 SCH₃, 2 of the surface's own O have changed site. That state's energy includes this, on which the methods can differ much. On the surface SnC₄H₁₂S₄ is held as a cation, with a Bader charge of +0.5. With 4 SCH₃, 1 of the surface's own O has changed site. That state's energy includes this, on which the methods can differ much. With 4 SCH₃, the Sn atom has moved 5.9 Å from its site, and is already partly removed. By a learned potential, the surface with 4 SCH₃ on its Sn atom and 4 F fewer is metastable by about 2.8 eV. Its own record lists a doubt.", "r²SCAN+rVV10": 1.26, "HSE06-D3(BJ)": 0.93, "rev-vdW-DF2": 0.93, "RPBE": 0.48}, {"member": "fluorinated wurtzite ZnO(10-10), with 11.9 F per nm²", "note": "[Zn with 1 SCH₃] + CH₃SH → [Zn with 2 SCH₃] + HF. With 2 SCH₃, 1 of the surface's own O has changed site. That state's energy includes this, on which the methods can differ much. The whole face can rebuild to a lower form.", "r²SCAN+rVV10": -0.5, "HSE06-D3(BJ)": -0.74, "rev-vdW-DF2": -0.62, "RPBE": -0.48, "ωB97M-V": -0.53}, {"member": "fluorinated α-Al₂O₃(0001), with 10.2 F per nm²", "note": "[Al with 2 SCH₃] + CH₃SH → [Al with 3 SCH₃] + HF. It starts from a rebuilt surface, 0.97 eV below the prepared one in r²SCAN+rVV10, in which the Al atom has moved 5.5 Å and has 3 F and 3 O as neighbours. With 3 SCH₃, 1 of the surface's own F has gone to a new site, and that state's energy includes this, on which the methods can differ much. Its own record lists a doubt.", "r²SCAN+rVV10": 0.83, "HSE06-D3(BJ)": 0.5, "rev-vdW-DF2": 0.68, "RPBE": 0.77, "ωB97M-V": 0.79}, {"member": "fluorinated α-Al₂O₃(0001), with 15.3 F per nm²", "note": "[Al with 2 SCH₃] + CH₃SH → [Al with 3 SCH₃] + HF. With 3 SCH₃, the Al atom has moved 2.8 Å from its site, and is already partly removed. By a learned potential, the surface with 2 SCH₃ on its Al atom and 2 F fewer is metastable by about 0.2 eV. Its own record lists a doubt.", "r²SCAN+rVV10": 2.03, "HSE06-D3(BJ)": 1.87, "rev-vdW-DF2": 1.64, "RPBE": 0.79, "ωB97M-V": 2.05}, {"member": "fluorinated β-Ga₂O₃(010), with 11.6 F per nm²", "note": "[Ga with 2 SCH₃] + CH₃SH → [Ga with 3 SCH₃] + HF. With 2 SCH₃, a ligand is mainly bonded to a neighbouring Ga atom. With 3 SCH₃, a ligand is mainly bonded to a neighbouring Ga atom. By a learned potential, the surface with 3 SCH₃ on its Ga atom and 3 F fewer is metastable by about 0.5 eV. The whole face can rebuild to a lower form.", "r²SCAN+rVV10": 0.2, "HSE06-D3(BJ)": -0.12, "rev-vdW-DF2": 0.17, "RPBE": 0.87, "ωB97M-V": 0.17}, {"member": "α-AlF₃(01-12) at its fivefold site", "note": "[Al with 2 SCH₃] + CH₃SH → [Al with 3 SCH₃] + HF. With 3 SCH₃, 1 of the surface's own F has gone to a new site, and that state's energy includes this, on which the methods can differ much. By a learned potential, the surface with 3 SCH₃ on its Al atom and 3 F fewer is metastable by about 1.8 eV.", "r²SCAN+rVV10": 2.1, "HSE06-D3(BJ)": 1.85, "rev-vdW-DF2": 1.87, "RPBE": 1.96, "ωB97M-V": 2.05}, {"member": "α-AlF₃(01-12) at its sixfold site", "note": "[Al with 2 SCH₃] + CH₃SH → [Al with 3 SCH₃] + HF. By a learned potential, the surface with 3 SCH₃ on its Al atom and 3 F fewer is metastable by about 1.1 eV.", "r²SCAN+rVV10": 1.97, "HSE06-D3(BJ)": 1.68, "rev-vdW-DF2": 1.74, "RPBE": 1.81, "ωB97M-V": 1.93}, {"member": "α-AlF₃(01-12) with one added AlF₃ unit", "note": "[Al with 2 SCH₃] + CH₃SH → [Al with 3 SCH₃] + HF.", "r²SCAN+rVV10": 0.89, "HSE06-D3(BJ)": 0.71, "rev-vdW-DF2": 0.82, "RPBE": 0.95, "ωB97M-V": 0.85}]}, {"quantity": "the energy for the atom to leave with its ligands, in eV", "methods_and_checks": ["A model of a step in thermal atomic layer etching. Materials and reagents are varied systematically, so this pair needn't be a known or workable etch. Each value is the energy of its equation's right side less the left, so a large positive one is a very unfavourable step. What isn't in square brackets is a gas. Each gas is the one written molecule, though some would condense or form dimers, as those of Al and Ga do strongly. Plane-wave PAW DFT, with no zero-point terms. Learned potentials proposed the structures, r²SCAN+rVV10 converged them, and any other method is a single point on those. RPBE has no dispersion term, so can put a state that dispersion binds, as it does a large adsorbed molecule, far too high. This sort missed our check against the temperatures at which chlorosilanes and TiCl₄ begin to etch fluoride powders, which tests only an order. Over 17 cases, the energy of an atom's whole removal from one flat face in r²SCAN+rVV10 put 28 of 38 like pairs (74%) in the measured order, where the mark was 75% and chance gives 50%. Those cases rest on seven slabs, and no other ligand or sort of surface was tested. With two or more ligands on the atom, one search alone can miss a far lower form. "], "members": [{"member": "GaF₃(01-12) at its fivefold site", "note": "[Ga with 3 SCH₃] → [vacancy] + Ga(SCH₃)₃. With 3 SCH₃, the Ga atom has moved 4.2 Å from its site, and is already partly removed. By a learned potential, the surface with 3 SCH₃ on its Ga atom and 3 F fewer is metastable by about 1.6 eV. In r²SCAN+rVV10 the vacancy can heal by 1.1 eV.", "r²SCAN+rVV10": 3.75, "HSE06-D3(BJ)": 3.53, "rev-vdW-DF2": 3.29, "RPBE": 1.08, "ωB97M-V": 3.61}, {"member": "HfF₄(100)", "note": "[Hf with 4 SCH₃] → [vacancy] + Hf(SCH₃)₄. By a learned potential, the surface with 4 SCH₃ on its Hf atom and 4 F fewer is metastable by about 0.7 eV.", "r²SCAN+rVV10": 3.88, "HSE06-D3(BJ)": 3.75, "rev-vdW-DF2": 2.96, "RPBE": -0.44, "ωB97M-V": 3.98}, {"member": "InF₃(01-12)", "note": "[In with 3 SCH₃] → [vacancy] + In(SCH₃)₃. With 3 SCH₃, a ligand is mainly bonded to a neighbouring In atom. By a learned potential, the surface with 3 SCH₃ on its In atom and 3 F fewer is metastable by about 0.6 eV.", "r²SCAN+rVV10": 3.63, "HSE06-D3(BJ)": 3.44, "rev-vdW-DF2": 2.98, "RPBE": 0.64, "ωB97M-V": 3.43}, {"member": "LaF₃(0001)", "note": "[La with 3 SCH₃] → [vacancy] + La(SCH₃)₃.", "r²SCAN+rVV10": 6.86, "HSE06-D3(BJ)": 6.93, "rev-vdW-DF2": 5.98, "RPBE": 2.75, "ωB97M-V": 7.27}, {"member": "LiF(100)", "note": "[Li with 1 SCH₃] → [vacancy] + Li(SCH₃).", "r²SCAN+rVV10": 3.42, "HSE06-D3(BJ)": 3.73, "rev-vdW-DF2": 3.07, "RPBE": 2.28, "ωB97M-V": 3.36}, {"member": "MgF₂(110)", "note": "[Mg with 2 SCH₃] → [vacancy] + Mg(SCH₃)₂. By a learned potential, the surface with 2 SCH₃ on its Mg atom and 2 F fewer is metastable by about 0.2 eV. In r²SCAN+rVV10 the vacancy can heal by 1.0 eV.", "r²SCAN+rVV10": 4.85, "HSE06-D3(BJ)": 4.85, "rev-vdW-DF2": 4.02, "RPBE": 2.19, "ωB97M-V": 4.65}, {"member": "ScF₃(100) at its fivefold site", "note": "[Sc with 3 SCH₃] → [vacancy] + Sc(SCH₃)₃. By a learned potential, the surface with 3 SCH₃ on its Sc atom and 3 F fewer is metastable by about 0.3 eV. In r²SCAN+rVV10 the vacancy can heal by 0.5 eV. Its own record lists a doubt.", "r²SCAN+rVV10": 5.56, "HSE06-D3(BJ)": 6.0, "rev-vdW-DF2": 5.05, "RPBE": 3.49, "ωB97M-V": 5.73}, {"member": "SnF₄(001)", "note": "[Sn with 4 SCH₃] → [vacancy] + Sn(SCH₃)₄. With 4 SCH₃, the Sn atom has moved 2.9 Å from its site, and is already partly removed. By a learned potential, the surface with 4 SCH₃ on its Sn atom and 4 F fewer is metastable by about 0.7 eV.", "r²SCAN+rVV10": 3.8, "HSE06-D3(BJ)": 3.6, "rev-vdW-DF2": 3.25, "RPBE": 0.91, "ωB97M-V": 3.54}, {"member": "fluorinated monoclinic HfO₂(-111), with 18.3 F per nm²", "note": "[Hf with 4 SCH₃] → [vacancy] + Hf(SCH₃)₄. It starts from a rebuilt surface, 1.19 eV below the prepared one in r²SCAN+rVV10, in which the Hf atom has already come out onto the surface, 6.3 Å from its site, and has 6 F as neighbours. An O and an F have also traded sites 8 Å from that atom, which gives 0.2 eV of that gain. With 4 SCH₃, 1 of the surface's own O has changed site. That state's energy includes this, on which the methods can differ much. With 4 SCH₃, the Hf atom has moved 6.4 Å from its place in the rebuilt surface. The whole face can rebuild to a lower form. Its own record lists a doubt.", "r²SCAN+rVV10": 3.72, "HSE06-D3(BJ)": 3.87, "rev-vdW-DF2": 2.98, "RPBE": 0.03, "ωB97M-V": 3.9}, {"member": "fluorinated monoclinic ZrO₂(-111), with 18.0 F per nm²", "note": "[Zr with 4 SCH₃] → [vacancy] + Zr(SCH₃)₄. It starts from a rebuilt surface, 0.85 eV below the prepared one in r²SCAN+rVV10, in which the Zr atom has already come out onto the surface, 6.4 Å from its site, and has 6 F as neighbours. An O and an F have also traded sites 8 Å from that atom, which gives 0.2 eV of that gain. With 4 SCH₃, 1 of the surface's own O has changed site. That state's energy includes this, on which the methods can differ much. With 4 SCH₃, the Zr atom has moved 6.5 Å from its place in the rebuilt surface. By a learned potential, the surface with 4 SCH₃ on its Zr atom and 4 F fewer is metastable by about 0.2 eV. The whole face can rebuild to a lower form. Its own record lists a doubt.", "r²SCAN+rVV10": 3.63, "HSE06-D3(BJ)": 3.91, "rev-vdW-DF2": 3.02, "RPBE": 0.08, "ωB97M-V": 3.83}, {"member": "fluorinated rutile SnO₂(110), with 9.3 F per nm²", "note": "[Sn with 4 SCH₃] → [vacancy] + Sn(SCH₃)₄. On the surface SnC₄H₁₂S₄ is held as a cation, with a Bader charge of +0.5. With 4 SCH₃, 1 of the surface's own O has changed site. That state's energy includes this, on which the methods can differ much. With 4 SCH₃, the Sn atom has moved 5.9 Å from its site, and is already partly removed. By a learned potential, the surface with 4 SCH₃ on its Sn atom and 4 F fewer is metastable by about 2.8 eV. Its own record lists a doubt.", "r²SCAN+rVV10": 2.84, "HSE06-D3(BJ)": 3.05, "rev-vdW-DF2": 2.53, "RPBE": 0.62, "ωB97M-V": 2.82}, {"member": "fluorinated wurtzite ZnO(10-10), with 11.9 F per nm²", "note": "[Zn with 2 SCH₃] → [vacancy] + Zn(SCH₃)₂. With 2 SCH₃, 1 of the surface's own O has changed site. That state's energy includes this, on which the methods can differ much. Around the vacancy, 1 of the surface's own O has changed site. That state's energy includes this, on which the methods can differ much. The whole face can rebuild to a lower form.", "r²SCAN+rVV10": 3.51, "HSE06-D3(BJ)": 3.59, "rev-vdW-DF2": 3.15, "RPBE": 1.89, "ωB97M-V": 3.44}, {"member": "fluorinated α-Al₂O₃(0001), with 10.2 F per nm²", "note": "[Al with 3 SCH₃] → [vacancy] + Al(SCH₃)₃. It starts from a rebuilt surface, 0.97 eV below the prepared one in r²SCAN+rVV10, in which the Al atom has moved 5.5 Å and has 3 F and 3 O as neighbours. With 3 SCH₃, 1 of the surface's own F has gone to a new site, and that state's energy includes this, on which the methods can differ much. Its own record lists a doubt.", "r²SCAN+rVV10": 5.23, "HSE06-D3(BJ)": 5.6, "rev-vdW-DF2": 4.83, "RPBE": 3.08, "ωB97M-V": 5.2}, {"member": "fluorinated α-Al₂O₃(0001), with 15.3 F per nm²", "note": "[Al with 3 SCH₃] → [vacancy] + Al(SCH₃)₃. With 3 SCH₃, the Al atom has moved 2.8 Å from its site, and is already partly removed. Its own record lists a doubt.", "r²SCAN+rVV10": 1.4, "HSE06-D3(BJ)": 1.66, "rev-vdW-DF2": 1.12, "RPBE": -0.47, "ωB97M-V": 1.43}, {"member": "fluorinated β-Ga₂O₃(010), with 11.6 F per nm²", "note": "[Ga with 3 SCH₃] → [vacancy] + Ga(SCH₃)₃. With 3 SCH₃, a ligand is mainly bonded to a neighbouring Ga atom. By a learned potential, the surface with 3 SCH₃ on its Ga atom and 3 F fewer is metastable by about 0.5 eV. In r²SCAN+rVV10 the vacancy can heal by 1.2 eV. The whole face can rebuild to a lower form.", "r²SCAN+rVV10": 5.31, "HSE06-D3(BJ)": 5.17, "rev-vdW-DF2": 4.46, "RPBE": 1.39, "ωB97M-V": 5.29}, {"member": "α-AlF₃(01-12) at its fivefold site", "note": "[Al with 3 SCH₃] → [vacancy] + Al(SCH₃)₃. With 3 SCH₃, 1 of the surface's own F has gone to a new site, and that state's energy includes this, on which the methods can differ much. By a learned potential, the surface with 3 SCH₃ on its Al atom and 3 F fewer is metastable by about 1.8 eV. In r²SCAN+rVV10 the vacancy can heal by 0.7 eV.", "r²SCAN+rVV10": 4.0, "HSE06-D3(BJ)": 3.77, "rev-vdW-DF2": 3.32, "RPBE": 0.86, "ωB97M-V": 3.9}, {"member": "α-AlF₃(01-12) at its sixfold site", "note": "[Al with 3 SCH₃] → [vacancy] + Al(SCH₃)₃. By a learned potential, the surface with 3 SCH₃ on its Al atom and 3 F fewer is metastable by about 1.1 eV. In r²SCAN+rVV10 the vacancy can heal by 0.8 eV.", "r²SCAN+rVV10": 4.55, "HSE06-D3(BJ)": 4.4, "rev-vdW-DF2": 3.85, "RPBE": 1.45, "ωB97M-V": 4.43}, {"member": "α-AlF₃(01-12) with one added AlF₃ unit", "note": "[Al with 3 SCH₃] → [vacancy] + Al(SCH₃)₃.", "r²SCAN+rVV10": 3.73, "HSE06-D3(BJ)": 3.67, "rev-vdW-DF2": 3.23, "RPBE": 1.47, "ωB97M-V": 3.65}], "agreement": {"margin": 0.03, "all methods but RPBE": {"on_each_member's_sign": {"agree": 18, "disagree": 0}, "on_each_pair's_order": {"agree": 116, "disagree": 32, "too_close_to_tell": 5}}, "all methods": {"on_each_member's_sign": {"agree": 15, "disagree": 2, "too_close_to_tell": 1}, "on_each_pair's_order": {"agree": 95, "disagree": 55, "too_close_to_tell": 3}}, "HSE06-D3(BJ) against r²SCAN+rVV10": {"on_each_member's_sign": {"agree": 18, "disagree": 0}, "on_each_pair's_order": {"agree": 128, "disagree": 18, "too_close_to_tell": 7}, "mean_difference": 0.0472, "mean_absolute_difference_as_percent_of_the_mean_size": 4.7, "mean_absolute_difference_in_changes_between_members_as_percent_of_their_mean_size": 20.4}, "rev-vdW-DF2 against r²SCAN+rVV10": {"on_each_member's_sign": {"agree": 18, "disagree": 0}, "on_each_pair's_order": {"agree": 129, "disagree": 15, "too_close_to_tell": 9}, "mean_difference": -0.588, "mean_absolute_difference_as_percent_of_the_mean_size": 14.4, "mean_absolute_difference_in_changes_between_members_as_percent_of_their_mean_size": 18.9}, "ωB97M-V against r²SCAN+rVV10": {"on_each_member's_sign": {"agree": 18, "disagree": 0}, "on_each_pair's_order": {"agree": 140, "disagree": 7, "too_close_to_tell": 6}, "mean_difference": -0.0117, "mean_absolute_difference_as_percent_of_the_mean_size": 3.2, "mean_absolute_difference_in_changes_between_members_as_percent_of_their_mean_size": 14.8}, "RPBE against r²SCAN+rVV10": {"on_each_member's_sign": {"agree": 15, "disagree": 2, "too_close_to_tell": 1}, "on_each_pair's_order": {"agree": 102, "disagree": 44, "too_close_to_tell": 7}, "mean_difference": -2.8, "mean_absolute_difference_as_percent_of_the_mean_size": 68.4, "mean_absolute_difference_in_changes_between_members_as_percent_of_their_mean_size": 81.6}}}, {"quantity": "the energy of the whole removal from this site, in eV", "methods_and_checks": ["A model of a step in thermal atomic layer etching. Materials and reagents are varied systematically, so this pair needn't be a known or workable etch. Each value is the energy of its equation's right side less the left, so a large positive one is a very unfavourable step. What isn't in square brackets is a gas. Each gas is the one written molecule, though some would condense or form dimers, as those of Al and Ga do strongly. Plane-wave PAW DFT, with no zero-point terms. Learned potentials proposed the structures, r²SCAN+rVV10 converged them, and any other method is a single point on those. RPBE has no dispersion term, so can put a state that dispersion binds, as it does a large adsorbed molecule, far too high. This sort missed our check against the temperatures at which chlorosilanes and TiCl₄ begin to etch fluoride powders, which tests only an order. Over 17 cases, the energy of an atom's whole removal from one flat face in r²SCAN+rVV10 put 28 of 38 like pairs (74%) in the measured order, where the mark was 75% and chance gives 50%. Those cases rest on seven slabs, and no other ligand or sort of surface was tested. With two or more ligands on the atom, one search alone can miss a far lower form. "], "members": [{"member": "GaF₃(01-12) at its fivefold site", "note": "[surface] + 3 CH₃SH → [vacancy] + Ga(SCH₃)₃ + 3 HF. In r²SCAN+rVV10 the vacancy can heal by 1.1 eV.", "r²SCAN+rVV10": 4.28, "HSE06-D3(BJ)": 3.53, "rev-vdW-DF2": 3.22, "RPBE": 1.99, "ωB97M-V": 4.11}, {"member": "HfF₄(100)", "note": "[surface] + 4 CH₃SH → [vacancy] + Hf(SCH₃)₄ + 4 HF.", "r²SCAN+rVV10": 7.27, "HSE06-D3(BJ)": 6.47, "rev-vdW-DF2": 6.27, "RPBE": 4.78, "ωB97M-V": 7.39}, {"member": "InF₃(01-12)", "note": "[surface] + 3 CH₃SH → [vacancy] + In(SCH₃)₃ + 3 HF.", "r²SCAN+rVV10": 3.85, "HSE06-D3(BJ)": 3.08, "rev-vdW-DF2": 2.81, "RPBE": 1.71, "ωB97M-V": 3.66}, {"member": "LaF₃(0001)", "note": "[surface] + 3 CH₃SH → [vacancy] + La(SCH₃)₃ + 3 HF.", "r²SCAN+rVV10": 8.99, "HSE06-D3(BJ)": 8.3, "rev-vdW-DF2": 8.14, "RPBE": 6.05, "ωB97M-V": 9.3}, {"member": "LiF(100)", "note": "[surface] + CH₃SH → [vacancy] + Li(SCH₃) + HF.", "r²SCAN+rVV10": 4.97, "HSE06-D3(BJ)": 4.95, "rev-vdW-DF2": 4.65, "RPBE": 4.05, "ωB97M-V": 4.87}, {"member": "MgF₂(110)", "note": "[surface] + 2 CH₃SH → [vacancy] + Mg(SCH₃)₂ + 2 HF. In r²SCAN+rVV10 the vacancy can heal by 1.0 eV.", "r²SCAN+rVV10": 7.63, "HSE06-D3(BJ)": 7.16, "rev-vdW-DF2": 6.86, "RPBE": 5.73, "ωB97M-V": 7.37}, {"member": "ScF₃(100) at its fivefold site", "note": "[surface] + 3 CH₃SH → [vacancy] + Sc(SCH₃)₃ + 3 HF. In r²SCAN+rVV10 the vacancy can heal by 0.5 eV. Its own record lists a doubt.", "r²SCAN+rVV10": 7.84, "HSE06-D3(BJ)": 8.12, "rev-vdW-DF2": 7.62, "RPBE": 7.62, "ωB97M-V": 8.04}, {"member": "SnF₄(001)", "note": "[surface] + 4 CH₃SH → [vacancy] + Sn(SCH₃)₄ + 4 HF.", "r²SCAN+rVV10": 4.0, "HSE06-D3(BJ)": 2.95, "rev-vdW-DF2": 2.55, "RPBE": 1.17, "ωB97M-V": 3.65}, {"member": "fluorinated monoclinic HfO₂(-111), with 18.3 F per nm²", "note": "[surface] + 4 CH₃SH → [vacancy] + Hf(SCH₃)₄ + 4 HF. It starts from a rebuilt surface, 1.19 eV below the prepared one in r²SCAN+rVV10, in which the Hf atom has already come out onto the surface, 6.3 Å from its site, and has 6 F as neighbours. An O and an F have also traded sites 8 Å from that atom, which gives 0.2 eV of that gain. The whole face can rebuild to a lower form. Its own record lists a doubt.", "r²SCAN+rVV10": 6.4, "HSE06-D3(BJ)": 5.83, "rev-vdW-DF2": 5.77, "RPBE": 5.0, "ωB97M-V": 6.57}, {"member": "fluorinated monoclinic ZrO₂(-111), with 18.0 F per nm²", "note": "[surface] + 4 CH₃SH → [vacancy] + Zr(SCH₃)₄ + 4 HF. It starts from a rebuilt surface, 0.85 eV below the prepared one in r²SCAN+rVV10, in which the Zr atom has already come out onto the surface, 6.4 Å from its site, and has 6 F as neighbours. An O and an F have also traded sites 8 Å from that atom, which gives 0.2 eV of that gain. The whole face can rebuild to a lower form. Its own record lists a doubt.", "r²SCAN+rVV10": 6.23, "HSE06-D3(BJ)": 5.7, "rev-vdW-DF2": 5.66, "RPBE": 4.9, "ωB97M-V": 6.49}, {"member": "fluorinated rutile SnO₂(110), with 9.3 F per nm²", "note": "[surface] + 4 CH₃SH → [vacancy] + Sn(SCH₃)₄ + 4 HF. Its own record lists a doubt.", "r²SCAN+rVV10": 5.39, "HSE06-D3(BJ)": 4.64, "rev-vdW-DF2": 3.96, "RPBE": 2.37, "ωB97M-V": 5.34}, {"member": "fluorinated wurtzite ZnO(10-10), with 11.9 F per nm²", "note": "[surface] + 2 CH₃SH → [vacancy] + Zn(SCH₃)₂ + 2 HF. Around the vacancy, 1 of the surface's own O has changed site. That state's energy includes this, on which the methods can differ much. The whole face can rebuild to a lower form.", "r²SCAN+rVV10": 2.35, "HSE06-D3(BJ)": 2.05, "rev-vdW-DF2": 1.83, "RPBE": 1.05, "ωB97M-V": 2.31}, {"member": "fluorinated α-Al₂O₃(0001), with 10.2 F per nm²", "note": "[surface] + 3 CH₃SH → [vacancy] + Al(SCH₃)₃ + 3 HF. It starts from a rebuilt surface, 0.97 eV below the prepared one in r²SCAN+rVV10, in which the Al atom has moved 5.5 Å and has 3 F and 3 O as neighbours. Its own record lists a doubt.", "r²SCAN+rVV10": 6.72, "HSE06-D3(BJ)": 6.24, "rev-vdW-DF2": 6.1, "RPBE": 5.09, "ωB97M-V": 6.59}, {"member": "fluorinated α-Al₂O₃(0001), with 15.3 F per nm²", "note": "[surface] + 3 CH₃SH → [vacancy] + Al(SCH₃)₃ + 3 HF. Its own record lists a doubt.", "r²SCAN+rVV10": 7.12, "HSE06-D3(BJ)": 6.55, "rev-vdW-DF2": 6.21, "RPBE": 4.67, "ωB97M-V": 6.96}, {"member": "fluorinated β-Ga₂O₃(010), with 11.6 F per nm²", "note": "[surface] + 3 CH₃SH → [vacancy] + Ga(SCH₃)₃ + 3 HF. In r²SCAN+rVV10 the vacancy can heal by 1.2 eV. The whole face can rebuild to a lower form.", "r²SCAN+rVV10": 4.5, "HSE06-D3(BJ)": 3.65, "rev-vdW-DF2": 3.47, "RPBE": 1.91, "ωB97M-V": 4.47}, {"member": "α-AlF₃(01-12) at its fivefold site", "note": "[surface] + 3 CH₃SH → [vacancy] + Al(SCH₃)₃ + 3 HF. In r²SCAN+rVV10 the vacancy can heal by 0.7 eV.", "r²SCAN+rVV10": 7.96, "HSE06-D3(BJ)": 7.18, "rev-vdW-DF2": 6.97, "RPBE": 5.46, "ωB97M-V": 7.76}, {"member": "α-AlF₃(01-12) at its sixfold site", "note": "[surface] + 3 CH₃SH → [vacancy] + Al(SCH₃)₃ + 3 HF. In r²SCAN+rVV10 the vacancy can heal by 0.8 eV.", "r²SCAN+rVV10": 8.03, "HSE06-D3(BJ)": 7.25, "rev-vdW-DF2": 7.02, "RPBE": 5.54, "ωB97M-V": 7.82}, {"member": "α-AlF₃(01-12) with one added AlF₃ unit", "note": "[surface] + 3 CH₃SH → [vacancy] + Al(SCH₃)₃ + 3 HF.", "r²SCAN+rVV10": 5.78, "HSE06-D3(BJ)": 5.14, "rev-vdW-DF2": 5.06, "RPBE": 4.04, "ωB97M-V": 5.61}], "agreement": {"margin": 0.03, "all methods but RPBE": {"on_each_member's_sign": {"agree": 18, "disagree": 0}, "on_each_pair's_order": {"agree": 145, "disagree": 5, "too_close_to_tell": 3}}, "all methods": {"on_each_member's_sign": {"agree": 18, "disagree": 0}, "on_each_pair's_order": {"agree": 135, "disagree": 15, "too_close_to_tell": 3}}, "HSE06-D3(BJ) against r²SCAN+rVV10": {"on_each_member's_sign": {"agree": 18, "disagree": 0}, "on_each_pair's_order": {"agree": 147, "disagree": 5, "too_close_to_tell": 1}, "mean_difference": -0.584, "mean_absolute_difference_as_percent_of_the_mean_size": 10.1, "mean_absolute_difference_in_changes_between_members_as_percent_of_their_mean_size": 15.8}, "rev-vdW-DF2 against r²SCAN+rVV10": {"on_each_member's_sign": {"agree": 18, "disagree": 0}, "on_each_pair's_order": {"agree": 149, "disagree": 4}, "mean_difference": -0.841, "mean_absolute_difference_as_percent_of_the_mean_size": 13.9, "mean_absolute_difference_in_changes_between_members_as_percent_of_their_mean_size": 18.1}, "ωB97M-V against r²SCAN+rVV10": {"on_each_member's_sign": {"agree": 18, "disagree": 0}, "on_each_pair's_order": {"agree": 148, "disagree": 2, "too_close_to_tell": 3}, "mean_difference": -0.0556, "mean_absolute_difference_as_percent_of_the_mean_size": 2.9, "mean_absolute_difference_in_changes_between_members_as_percent_of_their_mean_size": 10.3}, "RPBE against r²SCAN+rVV10": {"on_each_member's_sign": {"agree": 18, "disagree": 0}, "on_each_pair's_order": {"agree": 138, "disagree": 14, "too_close_to_tell": 1}, "mean_difference": -2.01, "mean_absolute_difference_as_percent_of_the_mean_size": 33.1, "mean_absolute_difference_in_changes_between_members_as_percent_of_their_mean_size": 41.3}}}, {"quantity": "the energy of the whole removal from the bulk crystal, in eV", "methods_and_checks": ["A model of a step in thermal atomic layer etching. Materials and reagents are varied systematically, so this pair needn't be a known or workable etch. Each value is the energy of its equation's right side less the left, so a large positive one is a very unfavourable step. What isn't in square brackets is a gas. Each gas is the one written molecule, though some would condense or form dimers, as those of Al and Ga do strongly. Plane-wave PAW DFT, with no zero-point terms. Learned potentials proposed the structures, r²SCAN+rVV10 converged them, and any other method is a single point on those. RPBE has no dispersion term, so can put a state that dispersion binds, as it does a large adsorbed molecule, far too high. This sort missed our check against the temperatures at which chlorosilanes and TiCl₄ begin to etch fluoride powders, which tests only an order. Over 17 cases, the energy of an atom's whole removal from one flat face in r²SCAN+rVV10 put 28 of 38 like pairs (74%) in the measured order, where the mark was 75% and chance gives 50%. Those cases rest on seven slabs, and no other ligand or sort of surface was tested. With two or more ligands on the atom, one search alone can miss a far lower form. "], "members": [{"member": "GaF₃(01-12) at its fivefold site", "note": "[Ga's share of the crystal] + 3 CH₃SH → Ga(SCH₃)₃ + 3 HF. It doesn't depend on the face.", "r²SCAN+rVV10": 2.45, "HSE06-D3(BJ)": 1.83, "rev-vdW-DF2": 1.7, "RPBE": 0.84, "ωB97M-V": 2.32}, {"member": "HfF₄(100)", "note": "[Hf's share of the crystal] + 4 CH₃SH → Hf(SCH₃)₄ + 4 HF. It doesn't depend on the face.", "r²SCAN+rVV10": 6.35, "HSE06-D3(BJ)": 5.62, "rev-vdW-DF2": 5.56, "RPBE": 4.46, "ωB97M-V": 6.48}, {"member": "InF₃(01-12)", "note": "[In's share of the crystal] + 3 CH₃SH → In(SCH₃)₃ + 3 HF. It doesn't depend on the face.", "r²SCAN+rVV10": 2.66, "HSE06-D3(BJ)": 2.0, "rev-vdW-DF2": 1.9, "RPBE": 1.17, "ωB97M-V": 2.49}, {"member": "LaF₃(0001)", "note": "[La's share of the crystal] + 3 CH₃SH → La(SCH₃)₃ + 3 HF. It doesn't depend on the face.", "r²SCAN+rVV10": 7.25, "HSE06-D3(BJ)": 6.83, "rev-vdW-DF2": 6.74, "RPBE": 5.38, "ωB97M-V": 7.53}, {"member": "LiF(100)", "note": "[Li's share of the crystal] + CH₃SH → Li(SCH₃) + HF. It doesn't depend on the face.", "r²SCAN+rVV10": 3.81, "HSE06-D3(BJ)": 3.85, "rev-vdW-DF2": 3.59, "RPBE": 3.14, "ωB97M-V": 3.73}, {"member": "MgF₂(110)", "note": "[Mg's share of the crystal] + 2 CH₃SH → Mg(SCH₃)₂ + 2 HF. It doesn't depend on the face.", "r²SCAN+rVV10": 5.79, "HSE06-D3(BJ)": 5.44, "rev-vdW-DF2": 5.25, "RPBE": 4.4, "ωB97M-V": 5.59}, {"member": "ScF₃(100) at its fivefold site", "note": "[Sc's share of the crystal] + 3 CH₃SH → Sc(SCH₃)₃ + 3 HF. It doesn't depend on the face. Its own record lists a doubt.", "r²SCAN+rVV10": 6.56, "HSE06-D3(BJ)": 6.29, "rev-vdW-DF2": 6.11, "RPBE": 5.53, "ωB97M-V": 6.73}, {"member": "SnF₄(001)", "note": "[Sn's share of the crystal] + 4 CH₃SH → Sn(SCH₃)₄ + 4 HF. It doesn't depend on the face.", "r²SCAN+rVV10": 1.57, "HSE06-D3(BJ)": 0.65, "rev-vdW-DF2": 0.74, "RPBE": -0.01, "ωB97M-V": 1.32}, {"member": "α-AlF₃(01-12) at its fivefold site", "note": "[Al's share of the crystal] + 3 CH₃SH → Al(SCH₃)₃ + 3 HF. It doesn't depend on the face.", "r²SCAN+rVV10": 5.7, "HSE06-D3(BJ)": 5.09, "rev-vdW-DF2": 5.04, "RPBE": 4.04, "ωB97M-V": 5.55}, {"member": "α-AlF₃(01-12) at its sixfold site", "note": "[Al's share of the crystal] + 3 CH₃SH → Al(SCH₃)₃ + 3 HF. It doesn't depend on the face.", "r²SCAN+rVV10": 5.7, "HSE06-D3(BJ)": 5.09, "rev-vdW-DF2": 5.04, "RPBE": 4.04, "ωB97M-V": 5.55}, {"member": "α-AlF₃(01-12) with one added AlF₃ unit", "note": "[Al's share of the crystal] + 3 CH₃SH → Al(SCH₃)₃ + 3 HF. It doesn't depend on the face.", "r²SCAN+rVV10": 5.7, "HSE06-D3(BJ)": 5.09, "rev-vdW-DF2": 5.04, "RPBE": 4.04, "ωB97M-V": 5.55}], "agreement": {"margin": 0.03, "all methods but RPBE": {"on_each_member's_sign": {"agree": 11, "disagree": 0}, "on_each_pair's_order": {"agree": 52, "disagree": 0, "too_close_to_tell": 3}}, "all methods": {"on_each_member's_sign": {"agree": 10, "disagree": 0, "too_close_to_tell": 1}, "on_each_pair's_order": {"agree": 51, "disagree": 1, "too_close_to_tell": 3}}, "HSE06-D3(BJ) against r²SCAN+rVV10": {"on_each_member's_sign": {"agree": 11, "disagree": 0}, "on_each_pair's_order": {"agree": 52, "disagree": 0, "too_close_to_tell": 3}, "mean_difference": -0.524, "mean_absolute_difference_as_percent_of_the_mean_size": 10.9, "mean_absolute_difference_in_changes_between_members_as_percent_of_their_mean_size": 13.3}, "rev-vdW-DF2 against r²SCAN+rVV10": {"on_each_member's_sign": {"agree": 11, "disagree": 0}, "on_each_pair's_order": {"agree": 52, "disagree": 0, "too_close_to_tell": 3}, "mean_difference": -0.621, "mean_absolute_difference_as_percent_of_the_mean_size": 12.8, "mean_absolute_difference_in_changes_between_members_as_percent_of_their_mean_size": 9.3}, "ωB97M-V against r²SCAN+rVV10": {"on_each_member's_sign": {"agree": 11, "disagree": 0}, "on_each_pair's_order": {"agree": 52, "disagree": 0, "too_close_to_tell": 3}, "mean_difference": -0.0636, "mean_absolute_difference_as_percent_of_the_mean_size": 3.5, "mean_absolute_difference_in_changes_between_members_as_percent_of_their_mean_size": 8.7}, "RPBE against r²SCAN+rVV10": {"on_each_member's_sign": {"agree": 10, "disagree": 0, "too_close_to_tell": 1}, "on_each_pair's_order": {"agree": 51, "disagree": 1, "too_close_to_tell": 3}, "mean_difference": -1.5, "mean_absolute_difference_as_percent_of_the_mean_size": 30.8, "mean_absolute_difference_in_changes_between_members_as_percent_of_their_mean_size": 17.9}}}]}